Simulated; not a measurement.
{"formula": "La2Rh4Sn3Sb", "space_group": "P-4m2", "property": "Bader charges", "method": {"name": "r²SCAN, with Bader's analysis of the density", "program": "our DFT code", "known_error": "In our tests on over 100 crystals, our DFT code's and VASP's mean charges of an element differed by 0.01 e in the median, and by about 0.3 e at most, in perchlorates, where our DFT code's match a calculation with all the electrons."}, "notes": ["Sites are numbered by element in the order of the structure's list, and are given only where an element's atoms differ by 0.05 e or more.", "A Bader charge is not an oxidation state: in a salt it's usually smaller, and in an alloy it also counts how the atoms share the space.", "Our own script averages the atoms' charges, and gives any maximum of the density on a bond between two like atoms of a non-metal or metalloid to those atoms.", "Electrons between the atoms, as in an electride, count as an atom's unless the density has a maximum there.", "The values leave out spin–orbit coupling."], "values": {"mean_charges_e": {"La": 1.61, "Rh": -0.97, "Sn": 0.22, "Sb": 0.0}, "charges_of_unlike_sites_e": {"Rh1": -0.83, "Rh2": -0.83, "Rh3": -1.11, "Sn1": 0.3, "Sn2": 0.18}, "mean_basin_volumes_Å3": {"La": 22.6, "Rh": 22.1, "Sn": 20.9, "Sb": 22.2}}, "structure": {"cell": {"a": 4.553, "c": 10.537}, "sites": [["La", "2g", 0, 0.5, 0.2496], ["Rh", "1a", 0, 0, 0], ["Rh", "1b", 0.5, 0.5, 0], ["Rh", "2g", 0, 0.5, 0.6251], ["Sn", "1c", 0.5, 0.5, 0.5], ["Sn", "2g", 0, 0.5, 0.8724], ["Sb", "1d", 0, 0, 0.5]], "relaxed_in": "r²SCAN", "starting_structure": "a calculated one from the Alexandria database"}, "ground_state": {"method": "r²SCAN", "program": "our DFT code", "energy_above_hull_meV_per_atom": 22, "magnetic_order": "none"}, "run_times": {"this_property": ["Our DFT code, r²SCAN single point with Bader charges (10 atoms, 384 k-points): 53 s on 4 vCPUs (AMD EPYC)."]}}